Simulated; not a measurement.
{"formula": "Ti4CN", "space_group": "P2/m", "property": "electric field gradients and quadrupole couplings", "method": {"name": "r²SCAN", "program": "dft", "known_error": "In our tests on 74 crystals, none a known magnet or with a U, 83 quadrupole couplings lay typically 10% from the measured ones, but small ones can be far off, and in four salts with nearly degenerate d orbitals Fe's Mössbauer splittings were mostly 1.6 to 3 times too large."}, "notes": ["The gradients are for atoms at rest. Vzz is the tensor's principal value of largest size. A coupling is the size of eQVzz/h, for the isotope's tabulated quadrupole moment Q (Stone, IAEA, INDC(NDS)-0833, 2021). A site's number counts its element's sites in the structure's order.", "The gradients are those of the magnetic state, whose order, uneven filling of the orbitals or slight distortion can give a site a gradient or an asymmetry that the structure's symmetry forbids. Where it makes a site's atoms differ, the largest is given. An NQR line leaves out the hyperfine field of that order, which would split it."], "caution": "Some of these results are doubtful; see the notes after them.", "structure": {"cell": {"a": 4.839, "b": 3.024, "c": 5.241, "beta": 90.22}, "sites": [["Ti", "2m", 0.2389, 0, 0.3363], ["Ti", "2n", 0.2425, 0.5, 0.8317], ["C", "1a", 0, 0, 0], ["N", "1f", 0, 0.5, 0.5]], "relaxed_in": "r²SCAN", "starting_structure": "a calculated one from the Alexandria database"}, "values": {"sites": {"Ti1": {"Vzz_1e21_V_per_m2": -1.43, "asymmetry": 0.23, "isotope": "49Ti", "quadrupole_coupling_size_MHz": 8.51, "highest_NQR_line_MHz": 1.81}, "Ti2": {"Vzz_1e21_V_per_m2": 1.51, "asymmetry": 0.3, "isotope": "49Ti", "quadrupole_coupling_size_MHz": 9.01, "highest_NQR_line_MHz": 1.91}, "C": {"Vzz_1e21_V_per_m2": 0.21, "asymmetry": 0.39}, "N": {"Vzz_1e21_V_per_m2": -0.25, "asymmetry": 0.08, "Vzz_axis": "at 25° to its shortest bond (to Ti)", "isotope": "14N", "quadrupole_coupling_size_MHz": 0.122, "highest_NQR_line_MHz": 0.094}}}, "ground_state": {"method": "r²SCAN", "program": "dft", "energy_above_hull_meV_per_atom": 42, "magnetic_order": "ferromagnetic", "kind_of_order_is_decided_in_this_method": false}, "notes_on_the_results": {"notes": ["By Löwdin's projections, N's p orbital along the axis of Vzz holds 1.42 electrons, and the two across it 1.42 each on average. These counts move charge from anions to cations, so they compare only between sites with like neighbours, and to about 0.03 electron. In our tests an imbalance of under 0.2 electron followed the gradient poorly.", "At Ti1, Ti2 and C, a coarser mesh of k-points may change the gradient by up to a quarter, or by 0.04 × 10²¹ V/m² where it is small.", "The remaining notes are on the crystal's structure and ground state.", "Another structure of this formula, one from Alexandria in space group P2_1/c, lies 42 meV per atom below the crystal.", "The magnetic order is undecided, since the lowest states are too close to rank with confidence. DFT often gives a metal weak moments that the real one lacks, so this one's may not be real."]}, "run_times": {"this_property": ["r²SCAN single point with electric field gradients, 2 runs (6 atoms, spin-polarised): 55 s (2,340 k-points) and 89 s (5,016 k-points) on 16 vCPUs (AMD EPYC).", "r²SCAN single point (6 atoms, 1,120 k-points, spin-polarised): 29 s on 16 vCPUs (AMD EPYC).", "Together these used 46 vCPU-minutes."]}}